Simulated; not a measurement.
{"film": "amorphous In–Zn oxide (In:Zn = 2:1)", "defect": "one added H", "method": "Plane-wave PAW DFT in VASP 6.6.1, with the potentials In_d, Ga_d_GW, Zn, O and H, at 450 eV, in a periodic amorphous cell of about 72 metal atoms, made self-consistent at the one k-point (¼, ¼, ¼). Each run begins with a rough one in PBEsol, which in a charged cell gives a BRMIX warning, as it starts from neutral atoms. Every run is a single point at a structure that r²SCAN relaxed in our DFT code, in a cell that a learned potential had quenched. A defect's structure is a minimum from a search about one site. It needn't be the lowest there, nor its charge the stable one. The cell has one defect for about 100 O, and a uniform background cancels any charge. Its O are matched to the perfect film's by the least movement, which also names any vacant site, and a distance from the defect is from the nearest of that site and its H. r²SCAN and LAK are meta-GGAs, and HSE06 is a screened hybrid. A quadrupole coupling, as NMR sees it, is C_Q = eQV_zz/h, where V_zz is the largest principal value in size of the electric field gradient at the nucleus, with the atoms at rest and no spin. η is that tensor's asymmetry, from 0 to 1, and near 1 the sign of C_Q means little. Q is 2.85783 for ²H, −25.58 for ¹⁷O, 772 for ¹¹⁵In, 107 for ⁷¹Ga and 122 for ⁶⁷Zn, in mb (Pyykkö, Mol. Phys. 116, 1328, 2018), the last good to 8%. The cores are frozen, so their polarisation is left out. The atoms described are any H, any hydroxyl's O, the nearest metal to any H on metal and, where electrons are trapped, the nearby metal or pair of metals whose spheres gain most s electrons in r²SCAN. Beside an H, those must also match the metals that hold the electrons in our DFT code. If that leaves no O or no metal, the most changed one is added, which is that within 4 Å whose 1s level the defect moves most, up or down. In, Ga and Zn count as bonded to O within 2.65, 2.35 and 2.5 Å, and to H within 2.45, 2.2 and 2.25, and H to O within 1.3.", "film's_making": "The film is modelled by 8 cubic, periodic and stoichiometric cells of 168 atoms, with no surface and no hydrogen of their own. A learned potential cooled each from a melt, at 30 K/ps from 1,900 to 700 K, at no pressure. Most compositions were cooled more slowly, but those like this one then tend to crystallise. r²SCAN relaxed the cells to zero pressure, though a cube keeps a shear stress of about 1 GPa, and aged them: it put a vacancy (neutral, and +2) or a proton at each O, or a hydride beside each metal atom, relaxed, undid that and relaxed again, and kept any form that was over 0.04 eV lower with no O–O or metal–metal bond. A wider search can still find lower ones. A sputtered or ALD film isn't made so, and its structure may differ.", "known_errors": "Against PySCF's r²SCAN with all electrons in 11 small molecules, the gradients at In, Ga and Zn were on average 10 to 12% too small with the usual potentials, and 2 to 4% with semicore ones, which free the next s and p shells. With either they were about 4% too small at O, and 3% too large at H. In four cells of amorphous InGaZnO₄, semicore potentials raised In's by 10%, Ga's by 9% and Zn's by 4%. No value here is corrected for that. In five defects' cells with the usual potentials, a cutoff of 600 eV or four k-points moved an element's in r²SCAN by under 1% on average. No larger cell was tried, and no second code has repeated a film.", "lab_check": "Against seven measured couplings of Zn, Ga and O in crystalline oxides and hydroxides, r²SCAN's median miss was 20%, which misses our bar of 15%, LAK's 20% and HSE06's 18%. r²SCAN's were 20 to 26% too small at three Ga, 43% at the one Zn, and up to 17% too large at three O. With semicore potentials, which we tried afterwards, its median miss was 18%. We found none at In or H, or in a film.", "series": "Quadrupole couplings: added H atoms in amorphous In–Zn oxide (In:Zn = 2:1)", "cell": {"name": "cell 7, site 147", "atoms_with_no_defect": "In48 Zn24 O96", "side_Å": 13.01, "film's_density_g/cm³": 6.48}, "charge": "+1", "hydrogen_is": "a hydroxyl", "atoms_within_4_Å_of_the_defect_or_described_below,_by_their_numbers_in_this_cell,_xyz_in_Å": "H 168: 0.00 0.00 0.00; O 147: -0.79 -0.61 0.02; O 89: 1.56 0.70 0.33; Zn 63: 0.77 0.55 2.05; O 132: 0.32 0.70 -2.27; In 8: -0.51 -1.30 -2.14; In 11: 0.00 -2.44 1.05; In 9: -2.55 0.19 1.13; O 107: -1.19 0.72 2.59; In 21: 1.66 2.15 -1.25; O 126: 0.67 -1.31 2.67; O 157: 0.17 -2.95 -0.93; O 100: -2.57 1.78 -0.20; In 44: -1.60 1.74 -2.09; O 125: -0.24 3.13 -1.18; O 163: -2.27 -0.24 -2.55; O 140: 3.08 -1.83 0.43; In 1: 3.56 0.24 0.72; O 74: -1.98 -2.51 1.83; O 164: 1.50 -1.78 -2.98; O 80: 1.22 2.22 2.93; In 13: 2.46 -2.70 -1.36", "nuclei": [{"nucleus": "²H of atom 168", "is": "a hydroxyl's H", "neighbours_(and_how_many_O_each_metal_has)": "nearest O at 0.993 and 1.74 Å; its O has In at 2.23 Å (5 O), In at 2.25 Å (5 O), In at 2.29 Å (6 O)", "C_Q_MHz": {"r²SCAN": 0.21, "LAK": 0.208, "HSE06": 0.211}, "η": {"r²SCAN": 0.06, "LAK": 0.06, "HSE06": 0.06}}, {"nucleus": "¹⁷O of atom 147", "is": "a hydroxyl's O", "neighbours_(and_how_many_O_each_metal_has)": "In at 2.23 Å (5 O), In at 2.25 Å (5 O), In at 2.29 Å (6 O); H at 0.993 Å", "from_the_defect_Å": 0.99, "in_the_perfect_film": "In at 2.11 Å (5 O), In at 2.14 Å (5 O), In at 2.16 Å (6 O), Zn at 2.39 Å (5 O)", "moved_from_there_Å": 0.18, "in_the_perfect_film_in_r²SCAN": {"C_Q_MHz": 2.92, "η": 0.64}, "C_Q_MHz": {"r²SCAN": -4.88, "LAK": -5.22, "HSE06": -4.82}, "η": {"r²SCAN": 0.25, "LAK": 0.23, "HSE06": 0.28}}, {"nucleus": "¹¹⁵In of atom 9", "is": "the most changed metal within 4 Å", "neighbours": "O at 2.07, 2.07, 2.08, 2.13 and 2.23 Å; nearest metal Zn at 3.25 Å", "from_the_defect_Å": 2.8, "in_the_perfect_film": "O at 2.08, 2.08, 2.09, 2.11 and 2.15 Å; nearest metal Zn at 3.16 Å", "moved_from_there_Å": 0.07, "in_the_perfect_film_in_r²SCAN": {"C_Q_MHz": 205, "η": 0.46}, "C_Q_MHz": {"r²SCAN": -193, "LAK": -193, "HSE06": -203}, "η": {"r²SCAN": 0.97, "LAK": 0.95, "HSE06": 0.97}}], "other_atoms_within_4_Å": {"columns": "the atom (and its neighbours), its distance from the defect in Å, C_Q in MHz in the perfect film in r²SCAN, the same here in r²SCAN, LAK and HSE06, and η here in r²SCAN", "rows": ["O 89 (In2Zn) 1.74 4.71 4.45 4.16 4.71 0.19", "Zn 63 (4 O, was 5 O) 2.26 -30.9 30.3 30.8 30.7 0.14", "O 132 (In4) 2.40 3.22 3.24 3.01 3.49 0.58", "In 8 (6 O) 2.56 -169 -214 -212 -225 0.90", "In 11 (5 O) 2.66 209 209 -208 221 0.99", "O 107 (In2Zn2) 2.94 -2.09 -2.64 -2.43 -2.85 0.66", "In 21 (5 O) 2.99 158 -156 -154 -165 0.79", "O 126 (In2Zn2) 3.05 -2.89 -3.20 -2.97 -3.43 0.50", "O 157 (In4) 3.10 1.84 -2.22 -2.12 -2.34 0.84", "O 100 (In3) 3.13 4.61 4.89 4.45 5.22 0.63", "In 44 (5 O) 3.16 181 181 179 192 0.52", "O 125 (In3) 3.35 2.86 3.32 2.90 3.65 0.38", "O 163 (In4) 3.43 -0.74 1.04 -1.00 1.12 0.99", "O 140 (In3) 3.61 4.83 4.68 4.40 4.91 0.63", "In 1 (5 O) 3.64 176 179 177 189 0.49", "O 74 (In3) 3.68 3.43 3.52 3.27 3.75 0.61", "O 164 (In3Zn) 3.78 2.62 2.68 2.51 2.75 0.31", "O 80 (In2Zn2) 3.87 1.82 1.46 1.44 1.43 0.78", "In 13 (5 O) 3.90 214 201 201 212 0.73"]}, "run_times": ["r²SCAN ground state, with core levels and field gradients, in VASP, 2 runs (168 to 169 atoms): 639 to 933 s each on 16 vCPUs (AMD EPYC).", "LAK ground state, with core levels and field gradients, in VASP (169 atoms): 1,034 s on 16 vCPUs (Intel Xeon).", "HSE06 ground state, with core levels and field gradients, in VASP (169 atoms): 2,691 s on 16 vCPUs (AMD EPYC)."]}